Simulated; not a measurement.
{"formula": "TiIr2", "space_group": "C2/m", "property": "electric field gradients and quadrupole couplings", "method": {"name": "r²SCAN", "program": "dft", "known_error": "These runs use's own PAW data, which differ from the ground state's."}, "notes": ["The gradients are for atoms at rest. Vzz is the tensor's principal value of largest size. A coupling is the size of eQVzz/h, for the isotope's tabulated quadrupole moment Q (Stone, IAEA, INDC(NDS)-0833, 2021). A site's number counts its element's sites in the structure's order.", "Spin–orbit coupling is left out, which can move the gradients at and beside Ir. In our tests it moved some heavy elements' by next to nothing, and Bi's in Bi₂Se₃ by over half."], "caution": "Some of these results are doubtful; see the notes after them.", "structure": {"cell": {"a": 8.587, "b": 3.896, "c": 5.409, "beta": 105.49}, "sites": [["Ti", "4i", 0.3505, 0, 0.1824], ["Ir", "2a", 0, 0, 0], ["Ir", "2c", 0, 0, 0.5], ["Ir", "4i", 0.3246, 0, 0.6719]], "relaxed_in": "r²SCAN", "starting_structure": "a calculated one from the Alexandria database"}, "values": {"sites": {"Ti": {"Vzz_1e21_V_per_m2": 1.29, "asymmetry": 0.42, "isotope": "49Ti", "quadrupole_coupling_size_MHz": 7.68, "highest_NQR_line_MHz": 1.62}, "Ir1": {"Vzz_1e21_V_per_m2": 14.8, "asymmetry": 0.09, "Vzz_axis": "at 48° to its shortest bond (to Ti)", "isotope": "191Ir", "quadrupole_coupling_size_MHz": 291, "highest_NQR_line_MHz": 146}, "Ir2": {"Vzz_1e21_V_per_m2": 12.3, "asymmetry": 0.98, "isotope": "191Ir", "quadrupole_coupling_size_MHz": 242, "highest_NQR_line_MHz": 139}, "Ir3": {"Vzz_1e21_V_per_m2": 8.75, "asymmetry": 0.03, "Vzz_axis": "at 63° to its shortest bond (to Ti)", "isotope": "191Ir", "quadrupole_coupling_size_MHz": 173, "highest_NQR_line_MHz": 86.4}}}, "ground_state": {"method": "r²SCAN", "program": "dft", "energy_above_hull_meV_per_atom": 42, "magnetic_order": "none"}, "notes_on_the_results": {"notes": ["By Löwdin's projections in the DFT code, Ir1's d orbitals hold 7.97 electrons, and dxy + dx²−y² − (dxz + dyz)/2 − dz² is −0.09, with z along the axis of Vzz; Ir2's d orbitals hold 7.90 electrons, and dxy + dx²−y² − (dxz + dyz)/2 − dz² is +0.01, with z along the axis of Vzz; Ir3's d orbitals hold 7.96 electrons, and dxy + dx²−y² − (dxz + dyz)/2 − dz² is −0.03, with z along the axis of Vzz. These counts move charge from anions to cations, so they compare only between sites with like neighbours, and to about 0.03 electron. A positive imbalance makes Vzz more positive, but uneven p orbitals, which aren't counted, often outweigh it.", "The gradient at Ir1, Ir2 and Ir3 is less sure than the known error says.", "At Ti, a coarser mesh of k-points may change the gradient by up to a quarter, or by 0.04 × 10²¹ V/m² where it is small.", "Where the asymmetry is near 1, Vzz's sign and axis say little.", "The remaining notes are on the crystal's structure and ground state.", "Another structure of this formula, one built by analogy with a form of TaIr₂, in space group Cmmm, lies 41 meV per atom below the crystal."]}, "run_times": {"this_property": ["r²SCAN single point with electric field gradients (6 atoms, 4,500 k-points): 50 s on 16 vCPUs (Intel Xeon).", "r²SCAN single point with electric field gradients on a coarser k-mesh as a check (6 atoms, 2,160 k-points): 48 s on 4 vCPUs (Intel Xeon).", "r²SCAN single point (6 atoms, 972 k-points): 29 s on 4 vCPUs (AMD EPYC).", "Together these used 18 vCPU-minutes."]}}